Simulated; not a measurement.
{"formula": "Sr2PbI6", "space_group": "C2/m", "property": "band gap", "method": {"name": "HSE06, without phonons or spin–orbit coupling, but for the values that name the coupling", "program": "dft", "known_error": "In our tests on ten halides of Tl or Pb, HSE06 without spin–orbit coupling missed the measured gap by 0.3 eV on average, either way."}, "notes": ["HSE06's band edges were sought on its k-mesh, at points where the ground state's bands lie at or near their edges, and where its own levels pointed to a narrower gap. So a place that symmetry doesn't fix is usually taken from those bands, and is only rough.", "The change that spin–orbit coupling makes to the gap is from HSE06 made self-consistent with it.", "In our tests on five halides of Tl or Pb, HSE06's gap with the coupling was 0.4 to 1.0 eV narrower than the measured one.", "Coordinates of k are in the reciprocal axes of the conventional cell."], "values": {"band_gap_eV": 3.62, "gap_type": "indirect", "valence_top_at": "near k = (1, 0.19, −0.5)", "conduction_bottom_at": "zone-boundary point k = (1, 0, −0.5)", "least_direct_gap_eV": 3.74, "least_direct_gap_at": "zone-boundary point k = (1, 0, −0.5)", "band_gap_with_spin_orbit_eV": 2.95, "least_direct_gap_with_spin_orbit_eV": 3.03}, "structure": {"cell": {"a": 19.457, "b": 4.696, "c": 8.848, "beta": 97.9}, "sites": [["Sr", "4i", 0.3339, 0, 0.6708], ["Pb", "2a", 0, 0, 0], ["I", "4i", 0.1676, 0, 0.0717], ["I", "4i", 0.1642, 0, 0.5865], ["I", "4i", 0.5036, 0, 0.7472]], "relaxed_in": "r²SCAN+rVV10", "starting_structure": "a calculated one from the Alexandria database"}, "ground_state": {"method": "r²SCAN+rVV10", "program": "dft", "energy_above_hull_meV_per_atom": 10, "band_gap_eV": 3.23, "band_gap_with_spin_orbit_eV": 2.58, "magnetic_order": "none"}, "notes_on_the_results": {"notes": ["At their nearest, the two edges' k-points lie 0.25 Å⁻¹ apart."]}, "run_times": {"this_property": ["HSE06 single point with band energies, 2 runs (9 atoms): 13 s (10 k-points, bands at 1 k-point) and 15 s (15 k-points, bands at 6 k-points) on 16 vCPUs (Intel Xeon).", "HSE06+SOC single point with band energies (9 atoms, 10 k-points, bands at 1 k-point): 78 s on 16 vCPUs (Intel Xeon).", "Together these used 28 vCPU-minutes."]}}